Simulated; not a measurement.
{"formula": "NbNi3Zn2", "space_group": "P4/mmm", "property": "orbital make-up of the electronic states", "method": {"name": "r²SCAN, with Löwdin's projections of the states", "program": "our DFT code", "known_error": "In our tests on 61 crystals, our DFT code and VASP agreed within 0.05 eV on a centre and 1 point on a share nine times in ten, but another choice of orbitals often changes a share by 10 to 60% of itself, and typically moves a centre by 0.1 eV, or by 0.3 for an early metal's d and 0.7 for a metal's p."}, "notes": ["Our DFT code projects the states on free atoms' orbitals, made orthogonal by Löwdin's method, and our own script averages over energy, so counts and shares are approximate.", "A shell's centre is the mean energy of the middle 80% of its filled states, over all its element's atoms, and its marks are the means around their 10% and 90% points. Its count includes its share of the bonds, so a formally empty shell has one too.", "In our tests against measurement (in arXiv:1505.05245 and arXiv:2007.11150), r²SCAN put the d states of Zn and Cd 1.6 to 3.2 eV too high.", "Energies are from the Fermi level, and states are counted down to −12 eV, or −17 for Nb 4d and Zn 3d. A shell may have gaps between its marks, so its centre is a mean and needn't be a level. Weight in a distant band can pull a mark far out, and the centre too.", "Densities of states are of both spins, and are converged to about 5%, except beside narrow peaks and in dips. Those at the Fermi level are averaged over about 0.1 eV, so beside a steep edge they take in its tail.", "The rest of the states lies in shells that aren't named, such as most elements' outer s, or in no orbital, as between the atoms. Most metals' empty p shells aren't projected on, so their neighbours' counts and shares take in part of that weight."], "structure": {"cell": {"a": 2.744, "c": 9.863}, "sites": [["Nb", "1a", 0, 0, 0], ["Ni", "1d", 0.5, 0.5, 0.5], ["Ni", "2h", 0.5, 0.5, 0.1885], ["Zn", "2g", 0, 0, 0.3439]], "relaxed_in": "r²SCAN", "starting_structure": "a calculated one from the Alexandria database"}, "values": {"filled_shells": {"Nb 4d": {"electrons_per_atom": 4.4, "centre_eV": -2.54, "lower_mark_eV": -4.5, "upper_mark_eV": -0.5}, "Ni 3d": {"electrons_per_atom": 9.0, "centre_eV": -2.03, "lower_mark_eV": -3.5, "upper_mark_eV": -1.0}, "Zn 3d": {"electrons_per_atom": 10.0, "centre_eV": -7.49, "lower_mark_eV": -7.9, "upper_mark_eV": -6.8}}, "states_at_the_fermi_level_per_eV_per_atom": 0.48, "mean_states_per_eV_per_atom_in_ranges_from_the_fermi_level": {"−1.5 to 0 eV": 1.09, "−0.3 to 0 eV": 0.44, "0 to 0.3 eV": 0.57, "0 to 1.5 eV": 0.51}, "shares_at_the_fermi_level_percent": {"Ni 3d": 50, "Nb 4d": 30, "Zn 3d": 1, "the rest": 19}, "states_at_the_fermi_level_per_eV_per_atom_of_its_element": {"Nb 4d": 0.88, "Ni 3d": 0.48, "Zn 3d": 0.008}}, "ground_state": {"method": "r²SCAN", "program": "our DFT code", "energy_above_hull_meV_per_atom": 31, "magnetic_order": "none"}, "notes_on_the_results": {"notes": ["Within 1.5 eV of the Fermi level the density of states, per eV and atom and averaged over about 0.1 eV, is highest (2.71) at −1.35 eV. It stays above half of that from −2.83 to −1.12 eV, which reaches beyond those 1.5 eV. Within 1.5 eV of the Fermi level it is lowest (0.42) at +1.25 eV."]}, "run_times": {"this_property": ["Our DFT code, r²SCAN single point with density of states (6 atoms, 676 k-points, 4,032-point k-mesh for the density of states): 33 s on 4 vCPUs (AMD EPYC)."]}}